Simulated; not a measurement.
{"fragment": "Al(CH3)", "formula": "AlCH3", "face": "Co(0001)", "about": "Part of a network of reactions for the thermal atomic layer deposition of Co on itself. The slab was cut from the crystal at rev-vdW-DF2's lattice (a = 2.478, c = 4.003 Å), and is 6.0 Å thick, with its lowest 50% of atoms held. It's a magnet in rev-vdW-DF2, with up to 1.7 μB on an atom, and the learned potentials that proposed its structures take no spin. In rev-vdW-DF2's tests of this slab with Cl, CO and an adatom, a finer k-mesh than the energies' moved an energy of adsorption by up to 0.02 eV (1.2%), a wider cell (where the site was the same) by 0.01 eV (0.7%), and more held layers by 0.02 eV (0.9%), where the percentages are of those energies' mean size. r²SCAN+rVV10 makes the clean slab a stronger magnet than rev-vdW-DF2 does (1.80 μB an atom against 1.67), and can stand apart on it: counted from CH₄ and H₂, it puts a C atom 0.67 eV higher, against at most 0.13 on the pure metals without spin.", "method": "Plane-wave PAW DFT. rev-vdW-DF2 made the structures and vibrations, from starts that learned potentials proposed, and r²SCAN+rVV10, optB88-vdW and RPBE are single points on those structures. optB88-vdW is close kin to rev-vdW-DF2, so their agreement shows little, and RPBE has no dispersion, so it binds large fragments too weakly. A star marks what is adsorbed. Each fragment is alone in its cell on a clean face, where a film that grows is crowded and rough. Energies are electronic, with no zero-point energy unless they say so. The slab is Co64, with its lowest 32 atoms held, in a cell of 0.85 nm² by 22.5 Å, with a dipole correction. Its k-mesh is 2×2 shifted for structures and 3×3 shifted for energies, which are extrapolated from a Gaussian smearing of 0.2 eV. Each energy had a search for lower electronic states. rev-vdW-DF2's also tested for a magnet, and the other methods have spin only where it found one. Free molecules and solids were relaxed in rev-vdW-DF2 too, in cells and meshes of their own, and each method has one cutoff for them and the slab. Atoms count as bonded within 1.22 times the sum of their covalent radii plus 0.1 Å, and hollows of different stacking aren't told apart. Wavenumbers are with the slab held still, so by the reduced mass the stretch of a bond to one of its atoms is too low, by up to about half where that atom is much the lighter.", "search": "The learned potential PET-MAD relaxed 40 starts, which were made by docking it at random sites. It then tried 16 changes to the lowest. Another learned potential relaxed 96 more starts. DFT relaxed 3 of the proposed structures.", "known_errors": ["Against 9 binding energies of H, O and small molecules on Ru, Rh and Ir, derived from measurements, the mean absolute error was 0.33 eV (29% of the mean size) in rev-vdW-DF2, 0.49 (43%) in r²SCAN+rVV10, 0.33 (29%) in optB88-vdW and 0.29 (25%) in RPBE. In rev-vdW-DF2, all of them were too strong. RPBE's error is mostly that of NH₃ and two alkanes, which it binds too weakly or not at all. In rev-vdW-DF2, 7 differences between them of over 0.2 eV (0.61 on average) were 25% off, and 100% had the right sign. So rev-vdW-DF2 missed our pass mark (0.2 eV and 25%, with differences under 50% off and 85% right in sign). Trends between faces are barely tested. No measured case had a halogen, a precursor or a large ligand, or was on Mo or a compound.", "In all 26 whole reactions that were checked against tabulated enthalpies (of metal halides, carbonyls and RuO₄), all four methods put the way from the gaseous precursor to the film too far uphill, by a mean 1.6 to 1.9 eV a molecule (47% to 57% of the mean size). Their spread doesn't show this error, and how it's shared among the steps is unknown.", "A random 75 early fragments were searched again, about three times as hard and from another seed. In rev-vdW-DF2 that found a state over 0.1 eV lower (3% of a mean formation energy) in 6 of them, by at most 0.8 eV. The larger ones among them had had about 50 to 65 starts on PET-MAD, where later ones have 112."], "first_starts_that_became_something_else_on_PET-MAD": {"Al* + CH3*": 3}, "formation_energy_eV": {"reaction": "Al(solid) + CH4(g) → Al(CH3)* + 0.5 H2(g)", "rev-vdW-DF2": -0.65, "r²SCAN+rVV10": -0.59, "optB88-vdW": -0.75, "RPBE": -0.26, "range": "0.49 eV, 87% of their mean size (0.16 eV without RPBE)", "signs": "agree"}, "in_rev-vdW-DF2": {"bonded": "Al to 3 Co", "bonds_to_the_slab_Å": {"Al1–Co(s)": [2.42, 2.43, 2.43]}, "own_bonds_Å": {"Al1–C2": 1.95, "C2–H3": 1.1, "C2–H4": 1.1, "C2–H5": 1.1}, "bader_charge_e": 0.98, "bader_charges_e": {"Al1": 1.67, "C2": -0.74, "H3": 0.02, "H4": 0.02, "H5": 0.02}, "work_function_eV": {"clean": 5.21, "with_it": 4.76}, "d_band_centre_of_the_bonded_atoms_when_clean_eV": -1.39, "moment_of_the_cell_μB": {"clean": 106.89, "with_it": 106.02}, "largest_move_of_a_slab_atom_Å": 0.03, "wavenumbers_cm-1": "39 66 71 106 107 241 625 625 648 1162 1392 1394 2938 3019 3020", "structure_Å": "Al1 0.00 0.00 1.94; C2 0.00 0.00 3.90; H3 -0.89 -0.51 4.28; H4 0.89 -0.52 4.28; H5 0.01 1.03 4.28; Co(s) 0.01 -1.45 0.00; Co(s) -1.25 0.72 0.00; Co(s) 1.26 0.72 0.00"}, "run_times": ["a search for a fragment's poses with the learned potential PET-MAD (69 atoms): 172 s on 16 vCPUs (AMD EPYC).", "relaxations with a learned potential, and not DFT (69 atoms): 9 s on one shared H100.", "rev-vdW-DF2 relaxation of a slab, 4 runs (64 to 69 atoms): 82 to 610 s each on 16 vCPUs (AMD EPYC, Intel Xeon).", "rev-vdW-DF2 single point on a slab, with a search for lower electronic states, 3 runs (64 to 69 atoms): 138 to 294 s each on 16 vCPUs (AMD EPYC, Intel Xeon).", "r²SCAN+rVV10 single point on a slab, with a search for lower electronic states, 2 runs (64 to 69 atoms): 241 to 916 s each on 16 vCPUs (AMD EPYC, Intel Xeon).", "optB88-vdW single point on a slab, with a search for lower electronic states, 2 runs (64 to 69 atoms): 277 to 494 s each on 16 vCPUs (Intel Xeon).", "RPBE single point on a slab, with a search for lower electronic states, 2 runs (64 to 69 atoms): 124 to 174 s each on 16 vCPUs (AMD EPYC).", "rev-vdW-DF2 force constants of an adsorbate by finite differences in the DFT code (69 atoms): 516 s on 16 vCPUs (AMD EPYC)."]}